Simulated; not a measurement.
{"formula": "Pa2InSb3", "space_group": "P-4m2", "property": "orbital make-up of the electronic states", "method": {"name": "r²SCAN+rVV10, with Löwdin's projections of the states", "program": "our DFT code", "known_error": "In our tests on 61 crystals, our DFT code and VASP agreed within 0.05 eV on a centre and 1 point on a share nine times in ten, but another choice of orbitals often changes a share by 10 to 60% of itself, and typically moves a centre by 0.1 eV, or by 0.3 for an early metal's d and 0.7 for a metal's p."}, "notes": ["Our DFT code projects the states on free atoms' orbitals, made orthogonal by Löwdin's method, and our own script averages over energy, so counts and shares are approximate.", "A shell's centre is the mean energy of the middle 80% of its filled states, over all its element's atoms, and its marks are the means around their 10% and 90% points. Its count includes its share of the bonds, so a formally empty shell has one too.", "Energies are from the Fermi level, and states are counted down to −12 eV, or −17 for Pa 6d, In 5s, In 5p, Sb 5s and Sb 5p. A shell may have gaps between its marks, so its centre is a mean and needn't be a level. Weight in a distant band can pull a mark far out, and the centre too.", "In reality the 5f states of Pa are much changed by spin–orbit coupling and by correlation, which are left out, so their figures are only a rough guide.", "Densities of states are of both spins, and are converged to about 5%, except beside narrow peaks and in dips. Those at the Fermi level are averaged over about 0.1 eV, so beside a steep edge they take in its tail.", "The rest of the states lies in shells that aren't named, such as most elements' outer s, or in no orbital, as between the atoms. Most metals' empty p shells aren't projected on, so their neighbours' counts and shares take in part of that weight.", "The d shell of Pa is wide enough to take in part of the neighbours' states, so its weight in the filled states and at the Fermi level can be too high.", "These states are calculated without spin–orbit coupling, which would split In 5p and Sb 5p.", "The remaining notes are on the crystal's structure and ground state.", "Few compounds of Pa have been made, so a missing competing phase is likelier than usual.", "DFT can miss strong correlation in the 5f bands of protactinium, so the real states at the Fermi level may be quite different."], "structure": {"cell": {"a": 4.292, "c": 8.728}, "sites": [["Pa", "2g", 0, 0.5, 0.2839], ["In", "1a", 0, 0, 0], ["Sb", "1b", 0.5, 0.5, 0], ["Sb", "2g", 0, 0.5, 0.6433]], "relaxed_in": "r²SCAN+rVV10", "starting_structure": "a calculated one from the Open Quantum Materials Database"}, "values": {"filled_shells": {"Pa 6d": {"electrons_per_atom": 3.2, "centre_eV": null, "lower_mark_eV": null, "upper_mark_eV": -0.9}, "Pa 5f": {"electrons_per_atom": 1.6, "centre_eV": -1.08, "lower_mark_eV": -3.0, "upper_mark_eV": -0.2}, "In 5s": {"electrons_per_atom": 1.1, "centre_eV": -5.31, "lower_mark_eV": -8.6, "upper_mark_eV": -1.7}, "In 5p": {"electrons_per_atom": 1.8, "centre_eV": null, "lower_mark_eV": null, "upper_mark_eV": -0.5}, "Sb 5s": {"electrons_per_atom": 1.4, "centre_eV": -9.37, "lower_mark_eV": -10.4, "upper_mark_eV": -6.8}, "Sb 5p": {"electrons_per_atom": 3.2, "centre_eV": -2.68, "lower_mark_eV": -4.9, "upper_mark_eV": -1.1}}, "states_at_the_fermi_level_per_eV_per_atom": 0.5, "mean_states_per_eV_per_atom_in_ranges_from_the_fermi_level": {"−1.5 to 0 eV": 0.68, "−0.3 to 0 eV": 0.56, "0 to 0.3 eV": 1.05, "0 to 1.5 eV": 2.88}, "shares_at_the_fermi_level_percent": {"Pa 5f": 74, "Pa 6d": 11, "Sb 5p": 6, "In 5p": 5, "Sb 5s": 1, "In 5s": 1, "the rest": 2}, "states_at_the_fermi_level_per_eV_per_atom_of_its_element": {"Pa 6d": 0.17, "Pa 5f": 1.11, "In 5s": 0.019, "In 5p": 0.16, "Sb 5s": 0.006, "Sb 5p": 0.064}}, "ground_state": {"method": "r²SCAN+rVV10", "program": "our DFT code", "energy_above_hull_meV_per_atom": 0, "magnetic_order": "none"}, "notes_on_the_results": {"notes": ["Part of Pa 6d lies far down, among the s bands, which pull its lower mark down to −8.7 eV, and can pull its centre too, which comes out at −3.17 eV, so neither is given as a value.", "Part of In 5p lies far down, among the s bands, which pull its lower mark down to −9.9 eV, and can pull its centre too, which comes out at −3.24 eV, so neither is given as a value.", "Within 1.5 eV of the Fermi level the density of states, per eV and atom and averaged over about 0.1 eV, is highest (6.46) at +0.70 eV. It stays above half of that from +0.38 to +0.88 eV. Within 1.5 eV of the Fermi level it is lowest (0.47) at −0.80 eV.", "The remaining notes are on the crystal's structure and ground state.", "Spin–orbit coupling takes the ground state's density of states at the Fermi level from 0.50 to 0.62 per eV per atom."]}, "run_times": {"this_property": ["Our DFT code, r²SCAN+rVV10 single point with density of states (6 atoms, 256 k-points, 1,800-point k-mesh for the density of states): 32 s on 16 vCPUs (Intel Xeon)."]}}